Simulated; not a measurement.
{"formula": "ZnRhF5", "space_group": "C2/c", "property": "point defect", "of": {"defect": "Al on Zn's site"}, "method": {"name": "HSE06 supercell at one k-point, with the atoms held where r²SCAN left them after a search in PBEsol, and corrected for its size", "program": "VASP 6.6.1, with our DFT code for the band gap and the permittivities, and pydefect 0.10.1 for the correction"}, "notes": ["Charges from +1 to −1 were calculated, in a supercell of 70 atoms whose images lie 9.7 Å apart. There, at one mean-value k-point, away from Γ, VASP relaxed eleven defect structures with PBEsol, and then, with r²SCAN, the best at each charge that the defect held. A relaxation stops, often at its first step in the second functional, once it is predicted to gain under 4 meV more in the first or 8 meV in the second, and that gain is counted. One that runs out of steps may have up to 50 meV left. The size correction (after Kumagai and Oba) uses a static permittivity of 5.1 to 12.5 by axis.", "Only the nearest neighbours are listed, so longer bonds may be left out.", "In such a compound of Rh, HSE06's gap may be too wide as well as too narrow, and the levels' depths err with it.", "The remaining notes are on the crystal's structure and ground state.", "In our tests on compounds of Rh, Ir, Pd, Pt or Au with oxygen or a halogen, the gap in r²SCAN was typically 30 to 50% narrower than HSE06's, which may itself be too wide."], "caution": "Some of these results are doubtful; see the notes after them.", "structure": {"cell": {"a": 8.333, "b": 6.293, "c": 7.351, "beta": 114.21}, "sites": [["Zn", "4e", 0, 0.4811, 0.25], ["Rh", "4a", 0, 0, 0], ["F", "4e", 0, 0.1179, 0.25], ["F", "8f", -0.035, 0.3059, 0.5337], ["F", "8f", 0.2482, 0.5662, 0.8546]], "relaxed_in": "r²SCAN", "starting_structure": "a calculated one from the Alexandria database"}, "values": {"host_band_gap_eV": 3.23, "stable_charges": [1, 0], "further_charges_may_be_stable": true, "transition_levels": [{"charges": "+1/0", "above_valence_band_eV": 2.43, "below_conduction_band_eV": 0.8}]}, "ground_state": {"method": "r²SCAN", "program": "our DFT code", "energy_above_hull_meV_per_atom": 71, "magnetic_order": "none"}, "notes_on_the_results": {"notes": ["VASP then ran HSE06 on two of the defect's structures and on the perfect cell, with the atoms held. Those are the states that were stable in r²SCAN or might become so, and the hybrid hasn't tested any other charge. The valence-band top is the perfect cell's highest level, moved by r²SCAN's step from its k-point to the true top, and the gap of 3.2 eV is HSE06's by our DFT code.", "As the Fermi level rises through the gap, the defect's charge goes from +1 to 0. (+1/0) lies 2.43 eV above the valence-band top and 0.80 eV below the conduction-band bottom. No negative state was found to be stable in the gap (but no starting structure put a second electron into the first one's distortion).", "Counting from the valence-band top, the study from r²SCAN's energies, in the same gap, has (+1/0) at 1.98 eV. That study's energy at a charge of 0 isn't plain r²SCAN's, whose self-interaction tends to spread a carrier. The trapped electron's energy is taken from its orbital, as calculated in the same structure without that carrier.", "At a charge of +1, it has 6 F at 1.75 to 2.24 Å, where Zn had 5 F at 1.91 to 2.29 Å. At a charge of 0, with one unpaired electron and 84% of the atoms' spin on one Rh, it has 6 F at 1.77 to 1.95 Å, where Zn had 5 F at 1.91 to 2.29 Å, and lies 0.3 Å off the site.", "At a charge of 0, HSE06 leaves a force of 1.3 eV/Å, net of any in the perfect cell, on an atom, so that state might gain up to some tenths of an eV by relaxing. With self-interaction taken out, the study in r²SCAN traps an electron 1.25 eV from the conduction-band bottom, at a charge of 0. Methods can differ by half an eV or more on such a carrier, even on one structure.", "At a charge of −1 the extra electrons spread widely from each of the search's usual starting structures that settled in PBEsol, whose conduction band lies too low. So four distorted starting structures were relaxed again at a k-point where that band lies 0.23 eV higher. None gave a settled structure with those electrons localised in the gap. A DX centre isn't ruled out.", "The remaining notes are on the crystal's structure and ground state.", "The crystal's relaxation moved far from the starting structure."], "on_the_method": {"known_error": "Twenty donors' levels were 0.13 eV from measured ones on average, but the eight deeper than 0.1 eV were 0.3 off and the worst 1.2."}}, "run_times": {"this_property": ["Our DFT code, r²SCAN single point (14 atoms, 63 k-points): 5 s on 4 vCPUs (AMD EPYC).", "Our DFT code, HSE06 single point with band energies (14 atoms, 98 k-points, bands at 2 k-points): 72 s on 16 vCPUs (Intel Xeon).", "Our DFT code, r²SCAN single point with band energies (14 atoms, 128 k-points, bands at 4 k-points): 7 s on 4 vCPUs (AMD EPYC).", "Our DFT code, r²SCAN DFPT Γ-point phonons, permittivity and Born charges with their ground state (14 atoms, 147 k-points, further k-points of its own for the field's response): 86 s on 16 vCPUs (Intel Xeon).", "pydefect, finite-size charge corrections, 24 runs: 1 to 4 s each on 4 vCPUs, summing to 60 s.", "Its runs, timed or not, include those on the perfect crystal, and the semilocal search for the defect's structures."]}}